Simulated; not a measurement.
{"formula": "Cs2Ce2YS6", "space_group": "C2/m", "property": "band gap", "method": {"name": "HSE06, without phonons or spin–orbit coupling", "program": "The DFT code, with its own PAW data", "known_error": "We have no test on such magnets, and in our tests on 44 magnetic insulators of 3d metals HSE06 missed the measured gap by 0.7 eV on average."}, "notes": ["The remaining notes are on the crystal's structure and ground state.", "r²SCAN leaves the 4f electron of trivalent Ce at the Fermi level, which can make an insulator a metal. A partly filled 4f shell has several states in r²SCAN, and a calculation can end in one that is up to 0.1 eV per atom above the lowest.", "r²SCAN+rVV10 can give a metal moments that are too large, or that the real one lacks, and can choose the wrong order."], "caution": "The crystal's structure or ground state is in some doubt; see the notes after the results.", "values": {"band_gap_eV": 1.45, "gap_type": null, "least_direct_gap_eV": null, "sizes_of_the_largest_moments_within_atomic_spheres_μB": {"Ce": 0.99}}, "structure": {"cell": {"a": 7.103, "b": 12.276, "c": 8.471, "beta": 106.11}, "sites": [["Cs", "4g", 0, 0.1666, 0], ["Ce", "4h", 0, 0.3339, 0.5], ["Y", "2c", 0, 0, 0.5], ["S", "4i", 0.2688, 0, 0.3208], ["S", "8j", 0.224, 0.1659, 0.6791]], "relaxed_in": "r²SCAN+rVV10", "starting_structure": "a calculated one from the Alexandria database"}, "ground_state": {"method": "r²SCAN+rVV10", "program": "dft", "energy_above_hull_meV_per_atom": 16, "band_gap_eV": 0.0, "magnetic_order": "ferromagnetic", "kind_of_order_is_decided_in_this_method": false}, "notes_on_the_results": {"notes": ["By itself the majority spin has a gap of 1.45 eV, and the minority spin one of 2.40.", "The band edges were sought over the whole zone, but the least direct gap wasn't.", "HSE06's state is the lowest that the DFT code found in a search among other orbitals, spin states and valences, in the ground state's cell and magnetic order.", "It lies 30 meV per atom below the state that HSE06 reaches without a search, which has a gap of 0.18 eV.", "Atoms of Ce whose moments are alike in size in r²SCAN+rVV10, at about 0.56 μB, have from 0.00 to 0.99 μB in it.", "Its electrons have less symmetry than the structure, which wasn't relaxed in that state.", "A distortion would probably widen the gap.", "The search can miss a lower state, and doesn't try orders of the charges or orbitals that need a larger cell.", "The gap is from a k-mesh of 48 points, and changes by under 1% on one of 144.", "The structure was relaxed as a metal's, since r²SCAN+rVV10 leaves it no gap.", "The remaining notes are on the crystal's structure and ground state.", "The magnetic order is undecided, since the lowest states are too close to rank with confidence.", "The ground state's Fermi level lies less than 0.1 eV above a gap of about 1.3 eV, with 1 electron between them for every 11 atoms, and less than 0.1 eV below a gap of about 0.6 eV, with 1 hole between them for every 11 atoms."]}, "run_times": {"this_property": ["HSE06 single point (11 atoms, 48 k-points, spin-polarised): 2.1 min on 16 vCPUs (Intel Xeon).", "HSE06 search for a lower state of the electrons (11 atoms, 48 k-points, spin-polarised): 8.7 min on 16 vCPUs (Intel Xeon).", "HSE06 single point with a search for the band edges (11 atoms, 48 k-points, spin-polarised): 58 s on 16 vCPUs (Intel Xeon).", "HSE06 single point with a search for the band edges, on a denser k-mesh (11 atoms, 144 k-points, spin-polarised): 2.8 min on 16 vCPUs (Intel Xeon).", "HSE06 single point, repeated for the band edges of the state without a search (11 atoms, 48 k-points, spin-polarised): 88 s on 16 vCPUs (Intel Xeon).", "HSE06 single point for the band edges of the state without a search (11 atoms, 48 k-points, spin-polarised): 31 s on 16 vCPUs (Intel Xeon).", "Together these used 4.4 vCPU-hours."]}}